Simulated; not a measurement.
{"formula": "RuOF2", "space_group": "Pca2_1", "property": "one free layer's structure and bands, and the energy to peel it off the crystal", "method": {"name": "r²SCAN+rVV10, with HSE06 for the gap that is marked so", "program": "dft", "known_error": "Layers with moments or a Hubbard U are all but untested against measurement, and in our tests of r²SCAN+rVV10 on others its exfoliation energies lay within the wide scatter of measurements for three crystals and 35% under the one measurement for a fourth, the gaps of 11 monolayers were on average a fifth narrower than tunnelling spectra give on a substrate (which itself narrows them), and the ionisation energies of three dichalcogenides were within 0.15 eV of the usual values on a substrate, so that with the narrow gaps their affinities came out 0.4 to 0.6 eV too large, while wide-gap BN's ionisation energy was 1.5 eV too small. Those tests were all without HSE06."}, "notes": ["X lies along the layer's a, and Y along its b.", "The layer's values leave out spin–orbit coupling.", "The free layer keeps the order of spins that it has within the crystal, and no other was tried.", "The shortest contact between the crystal's layers is F–F.", "The layer was relaxed with about 14 Å of vacuum between its images, keeping its symmetry, and wasn't tested for distortions or unstable vibrations. Its cell is converged to about 0.3% by its stress, with any steps made between relaxations in fixed cells.", "The space group and the ground state are the bulk crystal's, as are the sizes of the errors in the later notes, though their warnings about the method hold for the layer too.", "The remaining notes are on the crystal's structure and ground state.", "Without a U, the gap in r²SCAN+rVV10 of a compound with moments on an open d shell can be several times too narrow.", "r²SCAN+rVV10 can choose the wrong magnetic order, or give one to a crystal that really has none."], "caution": "Some of these results are doubtful; see the notes after them.", "structure": {"free_layer": {"layer_group_in_its_standard_setting": "pb2_1a", "cell": {"a": 4.926, "b": 4.938, "gamma": 90.0}, "columns": ["element", "x", "y", "height_Å", "moment_within_its_sphere_μB"], "atoms": [["Ru", 0.0508, 0.0095, -1.172, 0.92], ["Ru", 0.5508, 0.4905, -1.172, -0.92], ["Ru", 0.0508, 0.5095, 1.172, -0.92], ["Ru", 0.5508, 0.9905, 1.172, 0.92], ["O", 0.199, 0.345, -0.494, 0.0], ["O", 0.699, 0.155, -0.494, 0.0], ["O", 0.199, 0.845, 0.494, 0.0], ["O", 0.699, 0.655, 0.494, 0.0], ["F", 0.4491, 0.3588, -2.803, -0.19], ["F", 0.9491, 0.1412, -2.803, 0.19], ["F", 0.3943, 0.8427, -1.889, 0.0], ["F", 0.8943, 0.6573, -1.889, 0.0], ["F", 0.3943, 0.3427, 1.889, 0.0], ["F", 0.8943, 0.1573, 1.889, 0.0], ["F", 0.4491, 0.8588, 2.803, 0.19], ["F", 0.9491, 0.6412, 2.803, -0.19]], "relaxed_in": "r²SCAN+rVV10"}, "bulk_crystal": {"cell": {"a": 4.938, "b": 7.388, "c": 4.926}, "sites": [["Ru", "4a", 0.0093, 0.1585, 0], ["O", "4a", 0.1549, 0.0672, 0.3519], ["F", "4a", 0.1409, 0.3797, 0.1014], ["F", "4a", 0.157, 0.7457, 0.1562]], "relaxed_in": "r²SCAN+rVV10", "starting_structure": "a calculated one from the Open Quantum Materials Database"}}, "values": {"exfoliation_energy_meV_per_Å2": 18.3, "exfoliation_energy_meV_per_atom": 28, "exfoliation_energy_from_a_better_stacking_meV_per_Å2": 18.8, "layer_band_gap_eV": 0.67, "layer_gap_is_direct": false, "layer_least_direct_gap_eV": 0.81, "layer_valence_top_at": "Y", "layer_conduction_bottom_at": "Γ", "layer_band_gap_hse06_eV": 2.22, "layer_ionisation_energy_eV": 8.51, "layer_electron_affinity_eV": 7.83, "layer_magnetic_order": "antiferromagnetic", "layer_thickness_between_outermost_nuclei_Å": 5.61, "layer_strain_when_freed_percent": 0.0, "layer_spacing_in_the_crystal_Å": 7.39, "shortest_contact_between_layers_Å": 2.72}, "ground_state": {"method": "r²SCAN+rVV10", "program": "dft", "energy_above_hull_meV_per_atom": 51, "magnetic_order": "antiferromagnetic"}, "notes_on_the_results": {"notes": ["By an estimate from runs of rigid layers, the crystal would gain 0.5 meV/Å² by sliding its layers to another stacking.", "Where the edges lie is less sure than the gap, since other valleys may come close.", "In HSE06, by the DFT code, at the same positions and without spin–orbit coupling, the layer's gap is 2.22 eV. The crystal's gap in HSE06 is 2.19 eV.", "Another pattern of opposed spins may be lower in the crystal.", "The remaining notes are on the crystal's structure and ground state.", "Another structure of this formula, one from OQMD in space group Immm, lies 20 meV per atom below the crystal.", "The ground state leaves out spin–orbit coupling, which is strong on Ru, and can change or remove the moments, and with them the order and any gap."]}, "run_times": {"this_property": ["r²SCAN+rVV10 single point, 25 runs (16 atoms, spin-polarised): from 11 s (49 k-points, cell with vacuum) to 75 s (245 k-points) on 16 vCPUs, summing to 15 min.", "r²SCAN+rVV10 relaxation in a fixed cell, 3 runs (16 atoms, 49 k-points, spin-polarised, cell with vacuum): from 27 s to 34 s (both of those: 4 steps) on 16 vCPUs, summing to 93 s.", "r²SCAN+rVV10 single point with band energies, 2 runs (16 atoms, 49 k-points, spin-polarised, cell with vacuum): 31 s (bands at 57 k-points) and 68 s (bands at 85 k-points) on 16 vCPUs.", "HSE06 single point with band energies, 2 runs (16 atoms, spin-polarised): 49 s (54 k-points, bands at 2 k-points) and 2.7 min (18 k-points, bands at 4 k-points) on 16 vCPUs.", "Together these used 5.7 vCPU-hours."]}}